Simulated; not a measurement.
{"formula": "CdF2", "space_group": "Fm-3m", "property": "the optical frequencies, with the atoms that move in each", "method": {"name": "lattice dynamics at Γ, starting from the crystal as relaxed in PBEsol", "program": "our DFT code", "run_in": "PBEsol", "as_run": ["Our DFT code calculated the vibrations at Γ by perturbation theory in PBEsol, for the relaxed crystal."], "in_general": "The harmonic frequencies at the zone centre of the primitive cell are calculated in the ground state's own method and magnetic order, for a metal or an insulator. They leave out the longitudinal shift, anharmonicity and the rest of the zone, so they can't show that a crystal is stable. Against 15 or more crystals' measurements, r²SCAN's and HSE06's highest frequency was typically 2 or 3% off, more if soft. Our DFT code gives the force constants, or VASP the forces on displaced atoms, from which our own scripts take them. The scripts impose the crystal's symmetry and the acoustic sum rule, and find the modes."}, "notes": ["Our DFT code calculated the vibrations at Γ by perturbation theory in PBEsol, for the relaxed crystal."], "values": {"lowest_optical_vibration_at_Γ_in_cm⁻¹": 215, "highest_vibration_at_Γ_without_the_longitudinal_shift_in_cm⁻¹": 301}, "structure": {"cell": {"a": 5.383}, "sites": [["Cd", "4a", 0, 0, 0], ["F", "8c", 0.25, 0.25, 0.25]], "relaxed_in": "PBEsol", "starting_structure": "a measured one from the Crystallography Open Database"}, "notes_on_the_results": {"notes": ["Optical vibrations at Γ in cm⁻¹, each with the element that has the largest share of its kinetic energy: 215 (×3, 75% F), 301 (×3, 100% F). In a polar crystal these are the transverse frequencies.", "Each element's frequency in cm⁻¹, if one of its atoms moved in every primitive cell, all in step, with the other atoms held, as a root mean square over sites and directions: Cd 108 and F 251. That leaves out the forces between an atom and its own copies, the nearest 3.8 Å away, so an atom that moved alone could be far faster. The root mean square of all the frequencies at Γ, with the three acoustic ones as zero, is 214 cm⁻¹."]}, "run_times": {"this_calculation": ["Our DFT code, PBEsol DFPT Γ-point phonons with their ground state (3 atoms, 6×6×6 k-mesh): 2 s on 4 vCPUs (Intel Xeon)."]}}